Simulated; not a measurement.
{"step": "CH2CH2CHC* → CHCH2CHC* + H*", "face": "Ir(211)", "about": "Part of a network of reactions for the thermal atomic layer deposition of Ir on itself. The slab was cut from the crystal at rev-vdW-DF2's lattice (a = 3.859 Å), and is 8.5 Å thick, with its lowest 50% of atoms held. It has (111) terraces three atoms wide, between (100) steps. In rev-vdW-DF2's tests of this slab with Cl, CO and an adatom, a finer k-mesh than the energies' moved an energy of adsorption by up to 0.008 eV (0.4%), a wider cell (where the site was the same) by 0.009 eV (0.5%), and more held layers by 0.02 eV (1.2%), where the percentages are of those energies' mean size.", "method": "Plane-wave PAW DFT in our DFT code. rev-vdW-DF2 made the structures and vibrations, from starts that learned potentials proposed, and r²SCAN+rVV10, optB88-vdW and RPBE are single points on those structures. optB88-vdW is close kin to rev-vdW-DF2, so their agreement shows little, and RPBE has no dispersion, so it binds large fragments too weakly. A star marks what is adsorbed. Each fragment is alone in its cell on a clean face, where a film that grows is crowded and rough. Energies are electronic, with no zero-point energy unless they say so. The slab is Ir72, with its lowest 36 atoms held, in a cell of 1.09 nm² by 25 Å, with a dipole correction. Its k-mesh is 2×2 shifted for structures and 3×3 shifted for energies, which are extrapolated from a Gaussian smearing of 0.2 eV. Each energy had a search for lower electronic states. rev-vdW-DF2's also tested for a magnet, and the other methods have spin only where it found one. Wavenumbers are with the slab held still, so by the reduced mass the stretch of a bond to one of its atoms is too low, by up to about half where that atom is much the lighter. Reactants and products are each at their lowest found, and apart, from runs that aren't among those timed here. Atoms count as bonded within 1.22 times the sum of their covalent radii plus 0.1 Å, and hollows of different stacking aren't told apart.", "search": "The learned potential PET-MAD began 18 scans and 40 guesses with the bonds half made, and refined the lowest, which it also tried at 24 other places. Another learned potential climbed from 32 copies of the lowest tops. DFT tried 4 of the lowest paths, and a lower one may exist. Moves between sites and conformers are taken to be faster than the step. One calculator jumped between all these structures, which is the likely cause of any warning on its trajectory's energy.", "known_errors": ["Against 15 barriers of small molecules on Ru, Rh, Ir and NiAl, derived from measurements (three are those of functionals that match molecular beams, one of them RPBE), the mean absolute error was 0.41 eV (46% of the mean size) in rev-vdW-DF2, 0.50 (55%) in r²SCAN+rVV10, 0.35 (39%) in optB88-vdW and 0.16 (18%) in RPBE. On average rev-vdW-DF2 put the 7 from the gas 0.56 eV (77%) too low, the 5 splittings on the surface 0.29 eV (31%) too low and the 3 recombinations 0.28 eV (22%) too high. In rev-vdW-DF2, 29 differences between them of over 0.2 eV (0.87 on average) were 58% off, and 86% had the right sign. So rev-vdW-DF2 missed our pass mark (0.2 eV and 25%, with differences under 50% off and 85% right in sign). RPBE met it. Trends between faces are barely tested. No measured case had a halogen, a precursor or a large ligand, or was on Mo or a silicide.", "A random 162 steps were searched again on PET-MAD alone, about three times as hard and from another seed. In rev-vdW-DF2 its top was over 0.1 eV lower (about 14% of a typical barrier) in 24, and that much higher in 11. Only 10 of the lower ones were converged saddles that lead to the products, and those were at most 0.5 eV lower.", "As a test of the program alone, VASP made r²SCAN+rVV10 single points on the same structures for 1099 steps of smaller fragments without spin. Its barriers differed from our DFT code's by a mean 0.004 eV (0.6% of their mean size), and by at most 0.03."], "outcome": "The top is a saddle that was converged on DFT's forces, with a negative curvature along its mode. DFT relaxations from its two sides gave the structures before and after it. Those could stop at 0.05 eV/Å, so either may be a shelf and no true minimum.", "top_above_the_reactants_eV": {"rev-vdW-DF2": 0.36, "r²SCAN+rVV10": 0.34, "optB88-vdW": 0.41, "RPBE": 0.33, "range": "0.08 eV, 22% of their mean size (0.07 eV without RPBE)"}, "reaction_energy_eV": {"rev-vdW-DF2": -0.3, "r²SCAN+rVV10": -0.32, "optB88-vdW": -0.25, "RPBE": -0.23, "range": "0.09 eV, 33% of their mean size (0.07 eV without RPBE)", "signs": "agree"}, "rates": {"about": "By transition-state theory, at kT/h over the highest in free energy of the top and the two sides, with no tunnelling, diffusion or count of equivalent paths. Where two fragments meet, a constant is per site, and is to be multiplied by both coverages. The adsorbate's atoms vibrate harmonically on a rigid slab, with imaginary modes and those under 50 cm⁻¹ raised to that, which understates the entropy of what is loosely bound.", "°C": [200, 300, 400], "forward": {"rev-vdW-DF2_zero_point_change_to_the_top_eV": -0.12, "rev-vdW-DF2_prefactor_over_the_top_at_300_°C_per_s": "4.0e+12", "log10_rate_constant_per_s": {"rev-vdW-DF2": [10.0, 10.5, 10.9], "r²SCAN+rVV10": [10.2, 10.7, 11.0], "optB88-vdW": [9.5, 10.1, 10.5], "RPBE": [10.3, 10.8, 11.1], "range": [0.8, 0.7, 0.6], "range_without_RPBE": [0.7, 0.6, 0.5]}}, "backward": {"rev-vdW-DF2_zero_point_change_to_the_top_eV": 0.03, "rev-vdW-DF2_prefactor_over_the_top_at_300_°C_per_s": "7.2e+12", "log10_rate_constant_per_s": {"rev-vdW-DF2": [5.5, 6.8, 7.7], "r²SCAN+rVV10": [5.5, 6.8, 7.7], "optB88-vdW": [5.5, 6.8, 7.7], "RPBE": [6.6, 7.7, 8.5], "range": [1.1, 0.9, 0.8], "range_without_RPBE": [0.0, 0.0, 0.0]}}}, "in_rev-vdW-DF2": {"apart": {"CH2CH2CHC*": "C to 3 Ir; C to 1 Ir (×2)", "CHCH2CHC*": "C to 3 Ir; C to 1 Ir; C to 2 Ir", "H*": "H to 2 Ir"}, "along_the_path": {"before": {"eV_against_the_top_on_the_structures_mesh": -0.1, "parting_C7–H9_Å": 1.21, "bonded": "C to 3 Ir; C to 1 Ir; C to 2 Ir; H to 1 Ir"}, "top": {"eV_against_the_top_on_the_structures_mesh": 0.0, "parting_C7–H9_Å": 1.53, "bonded": "C to 3 Ir; C to 1 Ir; C to 2 Ir; H to 1 Ir"}, "after": {"eV_against_the_top_on_the_structures_mesh": -0.54, "parting_C7–H9_Å": 3.02, "bonded": "C to 3 Ir; C to 1 Ir; C to 2 Ir; H to 2 Ir"}}, "at_the_top": {"bonds_to_the_slab_Å": {"C1–Ir(s)": [1.95, 2.04, 2.14], "C2–Ir(s)": [2.3], "C7–Ir(s)": [2.04, 2.26], "H9–Ir(s)": [1.66]}, "own_bonds_Å": {"C1–C2": 1.41, "C2–H3": 1.09, "C2–C4": 1.51, "C4–H5": 1.1, "C4–H6": 1.11, "C4–C7": 1.53, "C7–H8": 1.1}, "bader_charge_e": -0.42, "bader_charges_e": {"C1": -0.37, "C2": -0.05, "H3": 0.07, "C4": 0.06, "H5": 0.03, "H6": 0.02, "C7": -0.24, "H8": 0.06, "H9": -0.01}, "work_function_eV": {"clean": 5.53, "with_it": 4.82}, "d_band_centre_of_the_bonded_atoms_when_clean_eV": -2.09, "largest_move_of_a_slab_atom_Å": 0.15, "wavenumbers_cm-1": "734i 161 216 289 317 365 483 506 563 576 712 827 873 900 978 993 1116 1136 1185 1271 1366 1402 1938 2872 2951 2959 3042", "structure_Å": "C1 0.00 0.00 0.79; C2 -1.11 0.28 1.61; H3 -1.78 -0.53 1.94; C4 -0.95 1.51 2.46; H5 -1.93 1.94 2.75; H6 -0.45 1.21 3.41; C7 -0.13 2.57 1.72; H8 0.24 3.38 2.37; H9 1.32 2.07 1.70; Ir(s) 0.78 -1.07 -0.64; Ir(s) -1.43 0.73 -0.62; Ir(s) 1.13 1.56 0.13; Ir(s) -1.03 3.34 0.06"}}, "run_times": ["a search for a fragment's poses with the learned potential PET-MAD (81 atoms): 442 s on 16 vCPUs (AMD EPYC).", "a search for a step's saddles with the learned potential PET-MAD (81 atoms): 928 s on 16 vCPUs (AMD EPYC).", "rev-vdW-DF2 search for a saddle and its ends in our DFT code, with the learned potential PET-MAD choosing the steps, 2 runs (81 atoms): 538 to 2,614 s each on 16 vCPUs (Intel Xeon).", "rev-vdW-DF2 relaxation of a slab in our DFT code (72 atoms): 37 s on 16 vCPUs (AMD EPYC).", "rev-vdW-DF2 single point on a slab in our DFT code, with a search for lower electronic states, 3 runs (72 to 81 atoms): 23 to 505 s each on 16 vCPUs (AMD EPYC, Intel Xeon).", "r²SCAN+rVV10 single point on a slab in our DFT code, with a search for lower electronic states, 2 runs (72 to 81 atoms): 120 to 307 s each on 16 vCPUs (AMD EPYC).", "optB88-vdW single point on a slab in our DFT code, with a search for lower electronic states, 2 runs (72 to 81 atoms): 48 to 80 s each on 16 vCPUs (AMD EPYC).", "RPBE single point on a slab in our DFT code, with a search for lower electronic states, 2 runs (72 to 81 atoms): 37 to 48 s each on 16 vCPUs (AMD EPYC).", "searches for saddles and their ends with a learned potential, and not DFT (81 atoms): 18 s on one shared H100.", "rev-vdW-DF2 force constants of an adsorbate by finite differences in our DFT code, 2 runs (81 atoms): 391 to 1,359 s each on 16 vCPUs (AMD EPYC, Intel Xeon)."]}